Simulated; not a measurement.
{"step": "CNH2* → CNH* + H*", "face": "Al₃Ta(110)", "about": "Part of a network of reactions for the thermal atomic layer deposition of Al3Ta on itself. The slab was cut from the crystal at rev-vdW-DF2's lattice (a = 3.846, c = 8.550 Å), and is 8.1 Å thick, with its lowest 57% of atoms held and Al outermost. In rev-vdW-DF2 it had the lowest surface energy of 23 endings of 9 low-index faces that aren't polar, each in its smallest cell, at chemical potentials midway between those of the film's equilibria with its two neighbouring solids. In rev-vdW-DF2's tests of this slab with Cl, CO and an adatom, a finer k-mesh than the energies' moved an energy of adsorption by up to 0.01 eV (0.7%), a wider cell (where the site was the same) by 0.01 eV (0.6%), and more held layers by 0.04 eV (2.3%), where the percentages are of those energies' mean size.", "method": "Plane-wave PAW DFT in our DFT code. rev-vdW-DF2 made the structures and vibrations, from starts that learned potentials proposed, and r²SCAN+rVV10, optB88-vdW and RPBE are single points on those structures. optB88-vdW is close kin to rev-vdW-DF2, so their agreement shows little, and RPBE has no dispersion, so it binds large fragments too weakly. A star marks what is adsorbed. Each fragment is alone in its cell on a clean face, where a film that grows is crowded and rough. Energies are electronic, with no zero-point energy unless they say so. The slab is Al66Ta18, with its lowest 48 atoms held, in a cell of 1.40 nm² by 25 Å, with a dipole correction. Its k-mesh is 2×2 shifted for structures and 3×3 for energies, which are extrapolated from a Gaussian smearing of 0.2 eV. Each energy had a search for lower electronic states. rev-vdW-DF2's also tested for a magnet, and the other methods have spin only where it found one. Wavenumbers are with the slab held still, so by the reduced mass the stretch of a bond to one of its atoms is too low, by up to about half where that atom is much the lighter. Reactants and products are each at their lowest found, and apart, from runs that aren't among those timed here. Atoms count as bonded within 1.22 times the sum of their covalent radii plus 0.1 Å, and hollows of different stacking aren't told apart.", "search": "The learned potential PET-MAD began 18 scans and 40 guesses with the bonds half made, and refined the lowest, which it also tried at 24 other places. Another learned potential climbed from 32 copies of the lowest tops. DFT tried 4 of the lowest paths, and a lower one may exist. Moves between sites and conformers are taken to be faster than the step. One calculator jumped between all these structures, which is the likely cause of any warning on its trajectory's energy.", "known_errors": ["Against 15 barriers of small molecules on Ru, Rh, Ir and NiAl, derived from measurements (three are those of functionals that match molecular beams, one of them RPBE), the mean absolute error was 0.41 eV (46% of the mean size) in rev-vdW-DF2, 0.50 (55%) in r²SCAN+rVV10, 0.35 (39%) in optB88-vdW and 0.16 (18%) in RPBE. On average rev-vdW-DF2 put the 7 from the gas 0.56 eV (77%) too low, the 5 splittings on the surface 0.29 eV (31%) too low and the 3 recombinations 0.28 eV (22%) too high. In rev-vdW-DF2, 29 differences between them of over 0.2 eV (0.87 on average) were 58% off, and 86% had the right sign. So rev-vdW-DF2 missed our pass mark (0.2 eV and 25%, with differences under 50% off and 85% right in sign). RPBE met it. Trends between faces are barely tested. No measured case had a halogen, a precursor or a large ligand, or was on Mo or a silicide.", "A random 162 steps were searched again on PET-MAD alone, about three times as hard and from another seed. In rev-vdW-DF2 its top was over 0.1 eV lower (about 14% of a typical barrier) in 24, and that much higher in 11. Only 10 of the lower ones were converged saddles that lead to the products, and those were at most 0.5 eV lower.", "As a test of the program alone, VASP made r²SCAN+rVV10 single points on the same structures for 1099 steps of smaller fragments without spin. Its barriers differed from our DFT code's by a mean 0.004 eV (0.6% of their mean size), and by at most 0.03."], "outcome": "The top is a saddle that was converged on DFT's forces, with a negative curvature along its mode. DFT relaxations from its two sides gave the structures before and after it. Those could stop at 0.05 eV/Å, so either may be a shelf and no true minimum.", "top_above_the_reactants_eV": {"rev-vdW-DF2": 1.19, "r²SCAN+rVV10": 1.31, "optB88-vdW": 1.23, "RPBE": 1.25, "range": "0.12 eV, 10% of their mean size (0.12 eV without RPBE)"}, "reaction_energy_eV": {"rev-vdW-DF2": 0.33, "r²SCAN+rVV10": 0.46, "optB88-vdW": 0.3, "RPBE": 0.38, "range": "0.16 eV, 44% of their mean size (0.16 eV without RPBE)", "signs": "agree"}, "rates": {"about": "By transition-state theory, at kT/h over the highest in free energy of the top and the two sides, with no tunnelling, diffusion or count of equivalent paths. Where two fragments meet, a constant is per site, and is to be multiplied by both coverages. The adsorbate's atoms vibrate harmonically on a rigid slab, with imaginary modes and those under 50 cm⁻¹ raised to that, which understates the entropy of what is loosely bound.", "°C": [200, 300, 400], "forward": {"rev-vdW-DF2_zero_point_change_to_the_top_eV": -0.23, "rev-vdW-DF2_prefactor_over_the_top_at_300_°C_per_s": "1.2e+13", "log10_rate_constant_per_s": {"rev-vdW-DF2": [2.8, 4.7, 6.0], "r²SCAN+rVV10": [1.5, 3.6, 5.1], "optB88-vdW": [2.3, 4.3, 5.7], "RPBE": [2.1, 4.1, 5.5], "range": [1.3, 1.1, 0.9], "range_without_RPBE": [1.3, 1.1, 0.9]}}, "backward": {"rev-vdW-DF2_zero_point_change_to_the_top_eV": -0.04, "rev-vdW-DF2_prefactor_over_the_top_at_300_°C_per_s": "6.3e+12", "log10_rate_constant_per_s": {"rev-vdW-DF2": [4.1, 5.6, 6.7], "r²SCAN+rVV10": [4.2, 5.7, 6.8], "optB88-vdW": [3.3, 5.0, 6.2], "RPBE": [3.9, 5.5, 6.6], "range": [0.9, 0.7, 0.6], "range_without_RPBE": [0.9, 0.7, 0.6]}}}, "in_rev-vdW-DF2": {"apart": {"CNH2*": "C to 2 Al and 1 Ta; N to 1 Al", "CNH*": "C to 3 Al and 1 Ta; N to 1 Al", "H*": "H to 2 Al"}, "along_the_path": {"before": {"eV_against_the_top_on_the_structures_mesh": -1.14, "parting_N2–H3_Å": 1.03, "bonded": "C to 3 Al and 1 Ta; N to 1 Al"}, "top": {"eV_against_the_top_on_the_structures_mesh": 0.0, "parting_N2–H3_Å": 1.44, "bonded": "C to 3 Al and 1 Ta; N to 1 Al; H to 1 Al"}, "after": {"eV_against_the_top_on_the_structures_mesh": -1.1, "parting_N2–H3_Å": 2.61, "bonded": "C to 3 Al and 1 Ta; N to 1 Al; H to 2 Al"}}, "at_the_top": {"bonds_to_the_slab_Å": {"C1–Ta(s)": [2.06], "C1–Al(s)": [2.16, 2.23, 2.29], "N2–Al(s)": [1.96], "H3–Al(s)": [1.99]}, "own_bonds_Å": {"C1–N2": 1.39, "N2–H4": 1.03}, "bader_charge_e": -2.3, "bader_charges_e": {"C1": -1.17, "N2": -1.27, "H3": -0.24, "H4": 0.38}, "work_function_eV": {"clean": 4.01, "with_it": 3.85}, "d_band_centre_of_the_bonded_atoms_when_clean_eV": 0.47, "largest_move_of_a_slab_atom_Å": 0.19, "wavenumbers_cm-1": "1398i 191 270 358 432 493 596 775 1030 1067 1174 3340", "structure_Å": "C1 0.00 0.00 0.40; N2 0.02 0.86 1.49; H3 -1.26 1.53 1.49; H4 0.47 0.61 2.38; Ta(s) -1.17 0.01 -1.30; Al(s) 1.61 0.05 -1.14; Al(s) 0.13 -2.15 0.16; Al(s) 0.18 2.27 0.14; Al(s) -2.58 2.18 0.14"}}, "notes_on_the_results": {"doubts": ["The minimum just after the top lies 0.25 eV below the products apart, so the way back from there is that much higher."]}, "run_times": ["a search for a fragment's poses with the learned potential PET-MAD (88 atoms): 418 s on 16 vCPUs (Intel Xeon).", "a search for a step's saddles with the learned potential PET-MAD (88 atoms): 1,063 s on 16 vCPUs (AMD EPYC).", "rev-vdW-DF2 search for a saddle and its ends in our DFT code, with the learned potential PET-MAD choosing the steps, 2 runs (88 atoms): 335 to 1,646 s each on 16 vCPUs (AMD EPYC, Intel Xeon).", "rev-vdW-DF2 relaxation of a slab in our DFT code (84 atoms): 35 s on 16 vCPUs (AMD EPYC).", "rev-vdW-DF2 single point on a slab in our DFT code, with a search for lower electronic states, 3 runs (84 to 88 atoms): 18 to 659 s each on 16 vCPUs (AMD EPYC, Intel Xeon).", "r²SCAN+rVV10 single point on a slab in our DFT code, with a search for lower electronic states, 2 runs (84 to 88 atoms): 126 to 329 s each on 16 vCPUs (AMD EPYC, Intel Xeon).", "optB88-vdW single point on a slab in our DFT code, with a search for lower electronic states, 2 runs (84 to 88 atoms): 29 to 54 s each on 16 vCPUs (AMD EPYC).", "RPBE single point on a slab in our DFT code, with a search for lower electronic states, 2 runs (84 to 88 atoms): 28 to 36 s each on 16 vCPUs (AMD EPYC).", "searches for saddles and their ends with a learned potential, and not DFT (88 atoms): 5 s on one shared H100.", "rev-vdW-DF2 force constants of an adsorbate by finite differences in our DFT code (88 atoms): 316 s on 16 vCPUs (AMD EPYC)."]}